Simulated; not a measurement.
{"formula": "KThCu2P2", "space_group": "P-3m1", "property": "Bader charges", "method": {"name": "r²SCAN, with Bader's analysis of the density", "program": "our DFT code", "known_error": "In our tests on over 100 crystals, our DFT code's and VASP's mean charges of an element differed by 0.01 e in the median, and by about 0.3 e at most, in perchlorates, where our DFT code's match a calculation with all the electrons."}, "notes": ["A Bader charge is not an oxidation state: in a salt it's usually smaller, and in an alloy it also counts how the atoms share the space.", "Our own script averages the atoms' charges, and gives any maximum of the density on a bond between two like atoms of a non-metal or metalloid to those atoms.", "Electrons between the atoms, as in an electride, count as an atom's unless the density has a maximum there.", "The values leave out spin–orbit coupling."], "values": {"mean_charges_e": {"K": 0.77, "Th": 1.86, "Cu": -0.09, "P": -1.22}, "mean_basin_volumes_Å3": {"K": 21.3, "Th": 21.2, "Cu": 16.4, "P": 25.4}}, "structure": {"cell": {"a": 4.025, "c": 8.988}, "sites": [["K", "1a", 0, 0, 0], ["Th", "1b", 0, 0, 0.5], ["Cu", "2d", "1/3", "2/3", 0.2836], ["P", "2d", "1/3", "2/3", 0.7184]], "relaxed_in": "r²SCAN", "starting_structure": "a calculated one from the Alexandria database"}, "ground_state": {"method": "r²SCAN", "program": "our DFT code", "energy_above_hull_meV_per_atom": 5, "magnetic_order": "none"}, "run_times": {"this_property": ["Our DFT code, r²SCAN single point with Bader charges (6 atoms, 882 k-points): 24 s on 4 vCPUs (Intel Xeon)."]}}